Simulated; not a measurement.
{"formula": "Cs2Na3Cl5", "space_group": "Immm", "property": "refractive index and optical absorption", "method": {"name": "r²SCAN+rVV10 by independent particles, moved to HSE06's gap, without excitons, local fields, phonons or spin–orbit coupling", "program": "dft", "known_error": "In our tests on 54 crystals with direct gaps over 1.2 eV, it missed the refractive index measured below the gap by 3% on average, while Abbe numbers were about a quarter too high, and absorption near the edge was often only half the measured."}, "notes": ["The onsets rest on HSE06's gap, which is too narrow in such halides, and leave out excitons, which lower a real edge and so take back part of that error. In our tests on five, that gap lay from 1.5 eV under the measured edge of absorption to 0.3 above it.", "The remaining notes are on the crystal's structure and ground state.", "The gap of a halide in r²SCAN+rVV10 is typically 25 to 35% too narrow, by our tests."], "structure": {"cell": {"a": 4.438, "b": 5.489, "c": 24.918}, "sites": [["Cs", "4i", 0, 0, 0.3902], ["Na", "2a", 0, 0, 0], ["Na", "4i", 0, 0, 0.2156], ["Cl", "2d", 0.5, 0, 0.5], ["Cl", "4i", 0, 0, 0.1077], ["Cl", "4j", 0.5, 0, 0.2781]], "relaxed_in": "r²SCAN+rVV10", "starting_structure": "a calculated one from the Open Quantum Materials Database"}, "values": {"refractive_index_at_long_wavelengths": 1.57, "electronic_permittivity": 2.47, "refractive_index_at_589_nm": 1.59, "refractive_index_at_589_nm_by_polarisation": {"along a": 1.59, "along b": 1.58, "along c": 1.59}, "birefringence_at_long_wavelengths": 0.006, "birefringence_at_589_nm": 0.007, "abbe_number": 49, "onset_of_direct_absorption_at_1_per_μm_eV": 5.91, "onset_above_band_gap_eV": 0.13, "onset_of_direct_absorption_at_10_per_μm_eV": 6.99, "direct_absorption_at_589_nm_per_μm": 0, "efficiency_of_an_ideal_solar_cell_0.5_μm_thick_by_direct_absorption_percent": 0.0}, "ground_state": {"method": "r²SCAN+rVV10", "program": "dft", "energy_above_hull_meV_per_atom": 61, "magnetic_order": "none"}, "notes_on_the_results": {"notes": ["Every transition is moved up by 0.89 eV, which makes the least direct gap 5.78 eV, as in HSE06. That is also its band gap.", "The transition across r²SCAN+rVV10's least direct gap, at Γ, is weak: its Kane energy 2|p|²/m is 0.90 eV, as a mean over polarisations (0.00 along a, 2.7 along b and 0.00 along c). The first transition at that point whose mean Kane energy is 1 eV or more lies 0.29 eV higher.", "Some polarisation reaches 1 per μm at 5.81 eV, and at 6.06 eV all of them do, a spread of 0.25 eV. By axis, it is first reached at 6.06 eV along a, 5.81 eV along b and 5.92 eV along c.", "Up to 13 eV, the mean ε₂, smoothed by 0.1 eV, has peaks of 3.2 at 9.3 eV, 3.0 at 11.1 eV and 2.5 at 12.6 eV."]}, "run_times": {"this_property": ["HSE06 single point with band energies (10 atoms, 25 k-points, bands at 6 k-points): 17 s on 16 vCPUs (Intel Xeon).", "r²SCAN+rVV10 single point with independent-particle optics (10 atoms, 64 k-points, 94 bands, k·p interpolation between the k-points): 1.7 min on 4 vCPUs (Intel Xeon).", "r²SCAN+rVV10 single point with independent-particle optics (10 atoms, 64 k-points, 1 k-point for the optics, 30 empty bands): 32 s on 4 vCPUs (Intel Xeon).", "Together these used 14 vCPU-minutes."]}}